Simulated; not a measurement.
{"formula": "Rb2TeO4", "space_group": "C2/m", "property": "electric field gradients and quadrupole couplings", "method": {"name": "r²SCAN", "program": "dft", "known_error": "In our tests on 74 crystals, 83 quadrupole couplings of various elements lay typically 10% from the measured ones, and within 25% four times in five, though small ones can be far off."}, "notes": ["The gradients are for atoms at rest. Vzz is the tensor's principal value of largest size. A coupling is the size of eQVzz/h, for the isotope's tabulated quadrupole moment Q (Stone, IAEA, INDC(NDS)-0833, 2021). A site's number counts its element's sites in the structure's order.", "Spin–orbit coupling is left out, which can move the gradients at and beside Te. In our tests it moved some heavy elements' by next to nothing, and Bi's in Bi₂Se₃ by over half.", "The remaining notes are on the crystal's structure and ground state.", "The gap in r²SCAN is typically 20 to 30% too narrow, by our tests."], "structure": {"cell": {"a": 12.979, "b": 6.329, "c": 7.934, "beta": 116.13}, "sites": [["Rb", "4i", 0.0104, 0, 0.2359], ["Rb", "4i", 0.3451, 0, 0.254], ["Te", "4i", 0.3253, 0, 0.7768], ["O", "4i", 0.1709, 0, 0.6247], ["O", "4i", 0.4097, 0, 0.6441], ["O", "8j", 0.1419, 0.2635, 0.0776]], "relaxed_in": "r²SCAN", "starting_structure": "a calculated one from the Open Quantum Materials Database"}, "values": {"sites": {"Rb1": {"Vzz_1e21_V_per_m2": -2.48, "asymmetry": 0.34, "Vzz_axis": "towards a neighbouring O", "isotope": "87Rb", "quadrupole_coupling_size_MHz": 7.99, "highest_NQR_line_MHz": 4.07}, "Rb2": {"Vzz_1e21_V_per_m2": 3.12, "asymmetry": 0.46, "Vzz_axis": "along b", "isotope": "87Rb", "quadrupole_coupling_size_MHz": 10.1, "highest_NQR_line_MHz": 5.21}, "Te": {"Vzz_1e21_V_per_m2": 1.48, "asymmetry": 0.11}, "O1": {"Vzz_1e21_V_per_m2": 14.5, "asymmetry": 0.01, "isotope": "17O", "quadrupole_coupling_size_MHz": 8.96, "highest_NQR_line_MHz": 2.69}, "O2": {"Vzz_1e21_V_per_m2": 14.8, "asymmetry": 0.03, "isotope": "17O", "quadrupole_coupling_size_MHz": 9.17, "highest_NQR_line_MHz": 2.75}, "O3": {"Vzz_1e21_V_per_m2": 14.7, "asymmetry": 0.09, "isotope": "17O", "quadrupole_coupling_size_MHz": 9.09, "highest_NQR_line_MHz": 2.72}}}, "ground_state": {"method": "r²SCAN", "program": "dft", "energy_above_hull_meV_per_atom": 0, "magnetic_order": "none"}, "run_times": {"this_property": ["r²SCAN single point with electric field gradients (14 atoms, 135 k-points): 13 s on 4 vCPUs (Intel Xeon)."]}}